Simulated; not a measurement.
{"formula": "RaAl2Sb2O7", "space_group": "R32", "property": "electric field gradients and quadrupole couplings", "method": {"name": "r²SCAN", "program": "dft", "known_error": "In our tests on 74 crystals, 83 quadrupole couplings of various elements lay typically 10% from the measured ones, and within 25% four times in five, though small ones can be far off."}, "notes": ["The gradients are for atoms at rest. Vzz is the tensor's principal value of largest size. A coupling is the size of eQVzz/h, for the isotope's tabulated quadrupole moment Q (Stone, IAEA, INDC(NDS)-0833, 2021). A site's number counts its element's sites in the structure's order.", "Spin–orbit coupling is left out, which can move the gradients at and beside Sb. In our tests it moved some heavy elements' by next to nothing, and Bi's in Bi₂Se₃ by over half.", "We haven't compared a gradient at Ra with measurement, so the known error doesn't cover it.", "The remaining notes are on the crystal's structure and ground state.", "Nearly all the compounds of Ra from which the hull is built are copies of like elements' compounds, so a missing competing phase is likelier than usual.", "The gap in r²SCAN is typically 20 to 30% too narrow, by our tests."], "structure": {"cell": {"a": 5.509, "c": 24.323}, "sites": [["Ra", "3a", 0, 0, 0], ["Al", "6c", 0, 0, 0.4296], ["Sb", "6c", 0, 0, 0.2202], ["O", "3b", 0, 0, 0.5], ["O", "18f", 0.0001, 0.5769, 0.9301]], "relaxed_in": "r²SCAN", "starting_structure": "a guess, made by putting other elements into another crystal's structure, with its cell estimated from like compounds, by learned potentials and a fit to DFT's volumes"}, "values": {"sites": {"Ra": {"Vzz_1e21_V_per_m2": 0.44, "asymmetry": 0.0}, "Al": {"Vzz_1e21_V_per_m2": -0.74, "asymmetry": 0.0, "isotope": "27Al", "quadrupole_coupling_size_MHz": 2.62, "highest_NQR_line_MHz": 0.786}, "Sb": {"Vzz_1e21_V_per_m2": -34.5, "asymmetry": 0.0, "Vzz_axis": "along c", "isotope": "121Sb", "quadrupole_coupling_size_MHz": 452, "highest_NQR_line_MHz": 136}, "O1": {"Vzz_1e21_V_per_m2": 3.26, "asymmetry": 0.0, "isotope": "17O", "quadrupole_coupling_size_MHz": 2.02, "highest_NQR_line_MHz": 0.605}, "O2": {"Vzz_1e21_V_per_m2": 7.02, "asymmetry": 0.34, "isotope": "17O", "quadrupole_coupling_size_MHz": 4.35, "highest_NQR_line_MHz": 1.28}}}, "ground_state": {"method": "r²SCAN", "program": "dft", "energy_above_hull_meV_per_atom": 0, "magnetic_order": "none"}, "notes_on_the_results": {"notes": ["By Löwdin's projections, Sb's p orbital along the axis of Vzz holds 0.90 electrons, and the two across it 0.53 each on average. These counts move charge from anions to cations, so they compare only between sites with like neighbours, and to about 0.03 electron. In our tests such counts followed large changes of a gradient, but not always those of about 10%."]}, "run_times": {"this_property": ["r²SCAN single point with electric field gradients (12 atoms, 196 k-points): 20 s on 4 vCPUs (Intel Xeon).", "r²SCAN single point (12 atoms, 196 k-points): 18 s on 4 vCPUs (Intel Xeon).", "Together these used 2.5 vCPU-minutes."]}}